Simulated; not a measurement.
{"formula": "RhPt2Cu", "space_group": "R-3m", "property": "magnetocrystalline anisotropy and orbital moments", "method": {"name": "r²SCAN with spin–orbit coupling, in the projected form, by second variation, summed by tetrahedra", "program": "dft", "known_error": "On 20 ferromagnetic metals in our tests, given their measured structures and orders, it had the measured easy direction for 16 and the anisotropy constant within a factor of two for 10, but another order can reverse its sign. r²SCAN has no unique form for spins that can tilt. On 60 random magnets with small cells, in the DFT code but with smearing, older PAW data and coarser k-meshes, the spin–orbit part in its multicollinear form, which we trust less, differed from the projected form's by a median of 21%, and had the other sign for 6. In the projected form, second variation came within 10% of self-consistent runs for 56 of the 58 of those that had both."}, "notes": ["With so heavy an element, second variation can be a third off a self-consistent result.", "The anisotropy is for 0 K, and includes the dipolar energy. We haven't tested the orbital moments against measurements.", "The remaining notes are on the crystal's structure and ground state.", "The magnetic orders were compared without spin–orbit coupling, which is strong on Rh, and can change which is lowest."], "caution": "The crystal's structure or ground state is in some doubt; see the notes after the results.", "values": {"anisotropy_constant_MJ_per_m3": 1.71, "anisotropy_energy_meV_per_magnetic_atom": 0.6, "easy_axis": "c", "direction_is_clear_of_the_k_point_error": true, "spin_magnetisation_T": 0.16, "orbital_moments_μB": {"spins along c": {"Rh": 0.029, "Pt": 0.023, "Cu": 0.002}, "spins along a": {"Rh": 0.025, "Pt": 0.039, "Cu": -0.005}}}, "structure": {"cell": {"a": 2.724, "c": 26.338}, "sites": [["Rh", "3a", 0, 0, 0], ["Pt", "6c", 0, 0, 0.2471], ["Cu", "3b", 0, 0, 0.5]], "relaxed_in": "r²SCAN", "starting_structure": "a calculated one from the Alexandria database"}, "ground_state": {"method": "r²SCAN", "program": "dft", "energy_above_hull_meV_per_atom": 48, "magnetic_order": "ferromagnetic"}, "notes_on_the_results": {"notes": ["Spin–orbit coupling is added to the collinear state by second variation. In r²SCAN the spin moments within atomic spheres are Rh 0.50, Pt 0.14, Cu 0.03 μB.", "The easy axis is c. Spins at right angles to it, along a, cost 0.60 meV per magnetic atom more, so K = 1.71 MJ/m³, to within about 0.17 from the k-points and how they are summed.", "In meV per magnetic atom, the energy along a less that along c is made of +0.59 from spin–orbit coupling in second variation with smearing, +0.01 from removing the smearing and +0.00 from the dipolar fields between the atoms (without a sample's shape). Half the change in each element's spin–orbit energy is Rh −0.18, Pt +0.46, Cu +0.00. That splits what two elements cause together equally between them, and would add up to the first part if second order were exact. Here the shares add up to +0.28, which is far from it, so they are at best a rough guide to which element causes the anisotropy.", "Orbital moments are means over a site's atoms, projected on orthogonalised (Löwdin) atomic orbitals, in second variation, and positive where parallel to the atom's spin.", "The anisotropy field 2|K|/M would be 26.8 T and the hardness 9.16, but no field, magnetic hardness or energy product is given as a value where μ₀M is under 0.2 T.", "The dipolar part is summed over the spin density of the run without spin–orbit coupling. It leaves out each atom's field on itself, taking an atom to be all the points that lie nearest to it.", "In its projected form, r²SCAN sees the spin density only along the direction that is being tested, so a tilt of the spins away from that direction has no exchange field.", "By the DFT code's own check, second variation's spin–orbit part may be off even in sign, through terms of higher order in the coupling or too coarse a k-mesh.", "The finest k-mesh has 21,168 points. The directions' energies are summed on it by tetrahedra, which have no smearing but converge more slowly with the k-mesh. The density, the spin and orbital moments and the elements' shares have a Gaussian smearing of 0.1 eV. The PAW data and the cutoff, of 627 eV, are the defaults of the DFT code.", "The remaining notes are on the crystal's structure and ground state.", "The crystal lies 48 meV per atom above another structure of this formula, one from Alexandria in space group Cmmm.", "DFT often gives a metal weak moments that the real one lacks, so this one's may not be real."]}, "run_times": {"this_property": ["r²SCAN single point (4 atoms, 784 k-points, spin-polarised): 12 s on 4 vCPUs (Intel Xeon).", "NumPy and SciPy, dipolar sum over the spin density: 1 s on 4 vCPUs (Intel Xeon).", "r²SCAN single point with force-theorem magnetic anisotropy, continued from the converged state, 2 runs (4 atoms, 784 k-points, spin-polarised): 83 s (6,272-point k-mesh for the non-self-consistent bands) and 3.1 min (21,168-point k-mesh for the non-self-consistent bands) on 4 vCPUs (Intel Xeon).", "Together these used 19 vCPU-minutes."]}}